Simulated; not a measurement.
{"formula": "ZrNiCd", "space_group": "Cmcm", "property": "plasma frequency and Fermi velocity", "method": {"name": "r²SCAN", "program": "The DFT code and BoltzTraP2 26.3.1", "known_error": "In our tests on 28 metals, its plasma frequencies missed the measured ones by 13% in the median and were mostly too high, most of all in the magnets Fe and FeSn, at 1.7 and 2.6 times the measured."}, "notes": ["BoltzTraP2 interpolated the bands from 330 irreducible k-points. The sums over the Fermi surface are at 300 K, without spin–orbit coupling. The plasma frequency is Drude's, unscreened. All electrons are taken to have one mean free path λ, which isn't calculated. Correlations that make electrons heavier are left out."], "values": {"plasma_frequency_eV": 4.06, "rms_fermi_velocity_1e5_m_per_s": 5.36, "resistivity_times_mean_free_path_1e-16_ohm_m2": 16.5, "lowest_plasma_frequency_eV": 1.93, "highest_plasma_frequency_eV": 5.05, "resistivity_times_mean_free_path_along_best_axis_1e-16_ohm_m2": 11.0, "resistivity_times_mean_free_path_along_worst_axis_1e-16_ohm_m2": 68.3}, "structure": {"cell": {"a": 3.268, "b": 16.439, "c": 3.997}, "sites": [["Zr", "4c", 0, 0.0852, 0.25], ["Ni", "4c", 0, 0.4548, 0.25], ["Cd", "4c", 0, 0.2944, 0.25]], "relaxed_in": "r²SCAN", "starting_structure": "a calculated one from the Open Quantum Materials Database"}, "ground_state": {"method": "r²SCAN", "program": "dft", "energy_above_hull_meV_per_atom": 0, "magnetic_order": "none"}, "notes_on_the_results": {"notes": ["The plasma frequency is 5.05 eV along a, 4.50 along c and 1.93 along b, with a root mean square of 4.06. On their own k-mesh, these sums have 0.39 states per eV and atom at the Fermi level.", "The resistivity times λ is 11.0 × 10⁻¹⁶ Ω m² along a, 13.1 along c and 68.3 along b, with a harmonic mean of 16.5."]}, "run_times": {"this_property": ["r²SCAN single point with band energies (6 atoms, 400 k-points, bands at 125 k-points): 16 s on 4 vCPUs (Intel Xeon).", "r²SCAN single point with band energies, 2 runs (6 atoms, 400 k-points): 15 s (bands at 320 k-points) and 20 s (bands at 330 k-points) on 16 vCPUs (Intel Xeon).", "BoltzTraP2, band interpolation and Boltzmann transport, 2 runs (6 atoms, 5 bands): 4 s (330 irreducible k-points) and 5 s (125 irreducible k-points) on 4 vCPUs (Intel Xeon).", "Together these used 11 vCPU-minutes."]}}